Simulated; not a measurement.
{"formula": "RuCuAl", "space_group": "Cmmm", "property": "Bader charges", "method": {"name": "r²SCAN, with Bader's analysis of the density", "program": "our DFT code", "known_error": "In our tests on over 100 crystals, our DFT code's and VASP's mean charges of an element differed by 0.01 e in the median, and by about 0.3 e at most, in perchlorates, where our DFT code's match a calculation with all the electrons."}, "notes": ["Sites are numbered by element in the order of the structure's list, and are given only where an element's atoms differ by 0.05 e or more.", "A Bader charge is not an oxidation state: in a salt it's usually smaller, and in an alloy it also counts how the atoms share the space.", "Our own script averages the atoms' charges, and gives any maximum of the density on a bond between two like atoms of a non-metal or metalloid to those atoms.", "Electrons between the atoms, as in an electride, count as an atom's unless the density has a maximum there."], "values": {"mean_charges_e": {"Ru": -1.82, "Cu": -0.17, "Al": 1.99}, "charges_of_unlike_sites_e": {"Cu1": -0.31, "Cu2": -0.02}, "mean_basin_volumes_Å3": {"Ru": 20.8, "Cu": 12.3, "Al": 5.4}}, "structure": {"cell": {"a": 4, "b": 12.469, "c": 3.089}, "sites": [["Ru", "4i", 0, 0.3401, 0], ["Cu", "2a", 0, 0, 0], ["Cu", "2c", 0.5, 0, 0.5], ["Al", "4j", 0, 0.1707, 0.5]], "relaxed_in": "r²SCAN", "starting_structure": "a calculated one from the Alexandria database"}, "ground_state": {"method": "r²SCAN", "program": "our DFT code", "energy_above_hull_meV_per_atom": 90, "magnetic_order": "none"}, "run_times": {"this_property": ["Our DFT code, r²SCAN single point with Bader charges (6 atoms, 1,056 k-points): 34 s on 4 vCPUs (Intel Xeon)."]}}